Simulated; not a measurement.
{"material": "β-AlGaO₃/β-Al₀.₇₅In₀.₂₅GaO₃ on β-Ga₂O₃(−201)", "family": "junctions of β-Ga₂O₃'s alloys", "design": {"substrate": "beta-Ga2O3", "face": "-201", "first": "beta-AlGaO3", "second": "beta-Al0.75In0.25GaO3"}, "junction": "β-AlGaO₃/β-Al₀.₇₅In₀.₂₅GaO₃ on β-Ga₂O₃(−201)", "structure": "β-gallia", "substrate": "β-Ga₂O₃", "face": "(−201)", "method": {"program": "dft", "version": "0.2.0 for most permittivities and relaxations of superlattices", "settings": "PAW at 520 eV. Each layer is relaxed in r²SCAN as a strained bulk crystal. Its band edges are those of a dielectric-dependent hybrid, which is PBE0 with its share of exact exchange set once to the inverse of the layer's electronic permittivity in r²SCAN. r²SCAN adds the shifts from a finer k-mesh and from spin–orbit coupling. The potentials at the atoms of an r²SCAN superlattice line up the two layers, whose middles are held while the interfaces relax, and the barriers are the mean of its two interfaces'."}, "check_against_measurements": {"summary": "The barrier for electrons was compared with 10 measured junctions of β-(Al,Ga)₂O₃ on β-Ga₂O₃ (Bhuiyan et al., 2020, 2021 and 2023; Wakabayashi et al., 2018), each a valence offset from photoemission plus measured gaps, with up to 52% Al, which was rounded to eighths. Its mean error was 0.07 eV in a value and 0.12 eV in a change between two junctions, but nine of the ten come from one laboratory and are uncertain by 0.15 to 0.2 eV, and four are on (100), which isn't offered here since its calculated value depends by up to 0.2 eV on where the alloy's cell is cut. The barrier for holes, on which the type of alignment rests, failed its check, and the face's effect, alloys with In or more Al, other substrates and the gaps are unchecked.", "properties": {"barrier for electrons": {"bar": "met", "least_change_taken_as_resolved": "0.2 eV"}}, "failed": {"barrier for holes": "an error in a change of 0.133 eV, against a bar of 0.06 and 0.125 for predicting no change"}}, "warnings": "An alloy is one small ordered cell, the interfaces are undoped, and the atoms don't vibrate. Whether a layer could be grown, or would relax its strain, separate or take another structure, is untested.", "definitions": "The barrier for electrons is the second layer's conduction edge less the first's, and that for holes is the first's valence edge less the second's. Of the four methods, the last is the result, and the only one that the check against measurements speaks of. The substrate only sets the lattice in the plane. Strain is positive under tension, against a lattice that in an alloy is interpolated linearly between calculated ones.", "barriers_from_the_first_layer_into_the_second_eV": {"r²SCAN": {"electrons": -0.244, "holes": -0.153}, "HSE06": {"electrons": -0.246, "holes": -0.167}, "dielectric-dependent hybrid": {"electrons": -0.289, "holes": -0.238}, "that hybrid with spin–orbit coupling": {"electrons": -0.289, "holes": -0.238}}, "calculated_alignment": "straddling (type I)", "layers": [{"material": "β-AlGaO₃", "is_an_ordered_model_of_an_alloy": true, "strains_along_the_cell_vectors_in_the_plane_percent": [1.9, 2.19], "principal_strains_in_the_plane_percent": [1.9, 2.19], "strain_along_the_growth_percent": -1.43, "mean_bonds_A": {"Al–O": 1.955, "Ga–O in tetrahedra": 1.854}, "electronic_permittivity_r2scan": 3.38, "share_of_exact_exchange": 0.296, "orbitals_of_the_edges_r2scan": {"valence": {"O 2p": 0.984, "Ga 3d": 0.009}, "conduction": {"O 2s": 0.307, "O 2p": 0.055, "Al 3s": 0.213, "Ga 4s": 0.422}}, "gap_eV": {"r²SCAN": 3.721, "HSE06": 4.841, "dielectric-dependent hybrid": 6.053, "that hybrid with spin–orbit coupling": 6.054}, "structure_before_relaxing_A": {"symbols": ["O", "O", "O", "O", "O", "O", "O", "O", "O", "O", "O", "O", "Al", "Al", "Al", "Al", "Ga", "Ga", "Ga", "Ga"], "cell": [[14.736743, 0.0, 0.0], [0.0, 3.039, 0.0], [3.330335, 0.0, 4.558076]], "positions": [[3.272139, 0.0, 0.989102], [10.640511, 1.5195, 0.989102], [13.037854, 0.0, 1.002777], [5.669483, 1.5195, 1.002777], [8.191964, 0.0, 1.20789], [15.560335, 1.5195, 1.20789], [9.875115, 0.0, 3.350186], [2.506743, 1.5195, 3.350186], [5.029224, 0.0, 3.555299], [12.397596, 1.5195, 3.555299], [14.794939, 0.0, 3.568973], [7.426567, 1.5195, 3.568973], [5.030475, 0.0, 0.027348], [12.398847, 1.5195, 0.027348], [13.036604, 0.0, 4.530727], [5.668232, 1.5195, 4.530727], [14.692616, 0.0, 1.754859], [7.324244, 1.5195, 1.754859], [3.374463, 0.0, 2.803217], [10.742835, 1.5195, 2.803217]]}, "structure_after_relaxing_A": {"symbols": ["O", "O", "O", "O", "O", "O", "O", "O", "O", "O", "O", "O", "Al", "Al", "Al", "Al", "Ga", "Ga", "Ga", "Ga"], "cell": [[14.736743, 0.0, 0.0], [0.0, 3.039, 0.0], [3.449676, 0.0, 4.547527]], "positions": [[3.325463, -0.0, 0.968839], [10.693835, 1.5195, 0.968839], [13.058429, -0.0, 0.946653], [5.690057, 1.5195, 0.946653], [8.270512, -0.0, 1.162664], [15.638884, 1.5195, 1.162664], [9.915907, -0.0, 3.384862], [2.547535, 1.5195, 3.384862], [5.12799, -0.0, 3.600874], [12.496362, 1.5195, 3.600874], [14.860956, -0.0, 3.578687], [7.492584, 1.5195, 3.578687], [5.008453, -0.0, 0.016292], [12.376825, 1.5195, 0.016292], [13.177966, -0.0, 4.531235], [5.809594, 1.5195, 4.531235], [14.737211, -0.0, 1.708095], [7.368839, 1.5195, 1.708095], [3.449208, -0.0, 2.839431], [10.81758, 1.5195, 2.839431]]}}, {"material": "β-Al₀.₇₅In₀.₂₅GaO₃", "is_an_ordered_model_of_an_alloy": true, "strains_along_the_cell_vectors_in_the_plane_percent": [-0.35, 0.07], "principal_strains_in_the_plane_percent": [-0.35, 0.07], "strain_along_the_growth_percent": 0.08, "mean_bonds_A": {"In–O": 2.132, "Al–O": 1.95, "Ga–O in tetrahedra": 1.846}, "electronic_permittivity_r2scan": 3.5, "share_of_exact_exchange": 0.286, "orbitals_of_the_edges_r2scan": {"valence": {"O 2p": 0.982, "Ga 3d": 0.009}, "conduction": {"O 2s": 0.293, "O 2p": 0.071, "In 5s": 0.152, "Al 3s": 0.124, "Ga 4s": 0.344, "Ga 4p": 0.009}}, "gap_eV": {"r²SCAN": 3.323, "HSE06": 4.428, "dielectric-dependent hybrid": 5.526, "that hybrid with spin–orbit coupling": 5.527}, "structure_before_relaxing_A": {"symbols": ["O", "O", "O", "O", "O", "O", "O", "O", "O", "O", "O", "O", "In", "Al", "Al", "Al", "Ga", "Ga", "Ga", "Ga"], "cell": [[14.736743, 0.0, 0.0], [0.0, 3.039, 0.0], [3.422588, 0.0, 4.676211]], "positions": [[3.292158, 0.0, 1.014738], [10.66053, 1.5195, 1.014738], [13.05815, 0.0, 1.028766], [5.689778, 1.5195, 1.028766], [8.216411, 0.0, 1.239196], [15.584782, 1.5195, 1.239196], [9.942921, 0.0, 3.437015], [2.574549, 1.5195, 3.437015], [5.101181, 0.0, 3.647445], [12.469553, 1.5195, 3.647445], [14.867173, 0.0, 3.661473], [7.498801, 1.5195, 3.661473], [5.031028, 0.0, 0.028057], [12.3994, 1.5195, 0.028057], [13.128303, 0.0, 4.648154], [5.759931, 1.5195, 4.648154], [14.728133, 0.0, 1.800341], [7.359761, 1.5195, 1.800341], [3.431198, 0.0, 2.87587], [10.79957, 1.5195, 2.87587]]}, "structure_after_relaxing_A": {"symbols": ["O", "O", "O", "O", "O", "O", "O", "O", "O", "O", "O", "O", "In", "Al", "Al", "Al", "Ga", "Ga", "Ga", "Ga"], "cell": [[14.736743, 0.0, 0.0], [0.0, 3.039, 0.0], [3.466158, 0.0, 4.676155]], "positions": [[3.111278, 0.0, 1.039505], [10.739568, 1.5195, 0.947756], [13.016521, 0.0, 0.985783], [5.78249, 1.5195, 1.181574], [8.375839, 0.0, 1.210131], [15.530991, 1.5195, 1.225555], [10.169881, 0.0, 3.357777], [2.509757, 1.5195, 3.48436], [4.998786, 0.0, 3.752545], [12.622782, 1.5195, 3.706159], [14.904583, 0.0, 3.676283], [7.354487, 1.5195, 3.623778], [5.032727, 0.0, -0.010642], [12.382154, 1.5195, -0.012887], [13.26635, 0.0, 4.659876], [5.660214, 1.5195, 4.67245], [14.67696, 0.0, 1.803752], [7.489216, 1.5195, 1.767479], [3.36806, 0.0, 2.897434], [11.036377, 1.5195, 2.792878]]}}], "superlattice": {"thicknesses_A": {"β-Al₀.₇₅In₀.₂₅GaO₃": 14.0, "β-AlGaO₃": 13.6}, "atoms_held": [1, 4, 7, 10, 13, 16, 19, 22, 25, 28, 31, 34, 37, 40, 43, 46, 49, 52, 55, 58, 61, 64, 67, 70, 73, 76, 79, 82, 85, 88, 91, 94, 97, 100, 103, 106, 109, 112, 115, 118], "structure_before_relaxing_A": {"symbols": ["O", "O", "O", "O", "O", "O", "O", "O", "O", "O", "O", "O", "O", "O", "O", "O", "O", "O", "O", "O", "O", "O", "O", "O", "O", "O", "O", "O", "O", "O", "O", "O", "O", "O", "O", "O", "In", "In", "In", "Al", "Al", "Al", "Al", "Al", "Al", "Al", "Al", "Al", "Ga", "Ga", "Ga", "Ga", "Ga", "Ga", "Ga", "Ga", "Ga", "Ga", "Ga", "Ga", "O", "O", "O", "O", "O", "O", "O", "O", "O", "O", "O", "O", "O", "O", "O", "O", "O", "O", "O", "O", "O", "O", "O", "O", "O", "O", "O", "O", "O", "O", "O", "O", "O", "O", "O", "O", "Al", "Al", "Al", "Al", "Al", "Al", "Al", "Al", "Al", "Al", "Al", "Al", "Ga", "Ga", "Ga", "Ga", "Ga", "Ga", "Ga", "Ga", "Ga", "Ga", "Ga", "Ga"], "cell": [[14.736743, 0.0, 0.0], [0.0, 3.039, 0.0], [6.010759, 0.0, 27.671046]], "positions": [[3.111277, 0.0, 1.039505], [6.577435, 0.0, 5.71566], [10.043593, 0.0, 10.391815], [10.739567, 1.5195, 0.947756], [14.205725, 1.5195, 5.623911], [2.93514, 1.5195, 10.300066], [13.01652, 0.0, 0.985783], [1.745935, 0.0, 5.661938], [5.212093, 0.0, 10.338093], [5.782489, 1.5195, 1.181574], [9.248647, 1.5195, 5.857729], [12.714805, 1.5195, 10.533884], [8.375838, 0.0, 1.210131], [11.841996, 0.0, 5.886286], [15.308154, 0.0, 10.562441], [0.794247, 1.5195, 1.225555], [4.260405, 1.5195, 5.90171], [7.726563, 1.5195, 10.577865], [10.16988, 0.0, 3.357777], [13.636038, 0.0, 8.033932], [17.102196, 0.0, 12.710087], [2.509756, 1.5195, 3.48436], [5.975914, 1.5195, 8.160515], [9.442072, 1.5195, 12.83667], [4.998785, 0.0, 3.752545], [8.464943, 0.0, 8.4287], [11.931101, 0.0, 13.104855], [12.622781, 1.5195, 3.706159], [16.088939, 1.5195, 8.382314], [4.818354, 1.5195, 13.058469], [14.904582, 0.0, 3.676283], [3.633997, 0.0, 8.352438], [7.100155, 0.0, 13.028593], [7.354486, 1.5195, 3.623778], [10.820644, 1.5195, 8.299933], [14.286802, 1.5195, 12.976088], [11.043485, 0.0, 27.660404], [8.498884, 0.0, 4.665513], [11.965042, 0.0, 9.341668], [18.392912, 1.5195, 27.658159], [1.111568, 1.5195, 4.663268], [4.577726, 1.5195, 9.339423], [13.266349, 0.0, 4.659876], [16.732507, 0.0, 9.336031], [5.461922, 0.0, 14.012186], [5.660213, 1.5195, 4.67245], [9.126371, 1.5195, 9.348605], [12.592529, 1.5195, 14.02476], [14.676959, 0.0, 1.803752], [3.406374, 0.0, 6.479907], [6.872532, 0.0, 11.156062], [7.489215, 1.5195, 1.767479], [10.955373, 1.5195, 6.443634], [14.421531, 1.5195, 11.119789], [3.368059, 0.0, 2.897434], [6.834217, 0.0, 7.573589], [10.300375, 0.0, 12.249744], [11.036376, 1.5195, 2.792878], [14.502534, 1.5195, 7.469033], [3.231949, 1.5195, 12.145188], [13.723937, 0.0, 14.997304], [17.173613, 0.0, 19.544831], [5.886546, 0.0, 24.092358], [6.355566, 1.5195, 14.997304], [9.805242, 1.5195, 19.544831], [13.254918, 1.5195, 24.092358], [8.72016, 0.0, 14.975118], [12.169836, 0.0, 19.522645], [15.619512, 0.0, 24.070172], [16.088531, 1.5195, 14.975118], [4.801464, 1.5195, 19.522645], [8.25114, 1.5195, 24.070172], [3.932243, 0.0, 15.191129], [7.381919, 0.0, 19.738656], [10.831595, 0.0, 24.286183], [11.300615, 1.5195, 15.191129], [14.750291, 1.5195, 19.738656], [18.199967, 1.5195, 24.286183], [5.577638, 0.0, 17.413327], [9.027314, 0.0, 21.960854], [12.47699, 0.0, 26.508381], [12.946009, 1.5195, 17.413327], [16.395685, 1.5195, 21.960854], [19.845361, 1.5195, 26.508381], [15.526464, 0.0, 17.629339], [18.97614, 0.0, 22.176866], [7.689073, 0.0, 26.724393], [8.158093, 1.5195, 17.629339], [11.607769, 1.5195, 22.176866], [15.057445, 1.5195, 26.724393], [10.522687, 0.0, 17.607152], [13.972363, 0.0, 22.154679], [17.422039, 0.0, 26.702206], [17.891058, 1.5195, 17.607152], [6.603991, 1.5195, 22.154679], [10.053667, 1.5195, 26.702206], [15.406927, 0.0, 14.044757], [4.11986, 0.0, 18.592284], [7.569536, 0.0, 23.139811], [8.038556, 1.5195, 14.044757], [11.488232, 1.5195, 18.592284], [14.937908, 1.5195, 23.139811], [8.839697, 0.0, 18.5597], [12.289373, 0.0, 23.107227], [15.739049, 0.0, 27.654754], [16.208068, 1.5195, 18.5597], [19.657744, 1.5195, 23.107227], [8.370677, 1.5195, 27.654754], [10.398942, 0.0, 15.73656], [13.848618, 0.0, 20.284087], [17.298294, 0.0, 24.831614], [17.767313, 1.5195, 15.73656], [6.480246, 1.5195, 20.284087], [9.929922, 1.5195, 24.831614], [13.847682, 0.0, 16.867896], [17.297358, 0.0, 21.415423], [6.010291, 0.0, 25.96295], [6.479311, 1.5195, 16.867896], [9.928987, 1.5195, 21.415423], [13.378663, 1.5195, 25.96295]]}, "structure_after_relaxing_A": {"symbols": ["O", "O", "O", "O", "O", "O", "O", "O", "O", "O", "O", "O", "O", "O", "O", "O", "O", "O", "O", "O", "O", "O", "O", "O", "O", "O", "O", "O", "O", "O", "O", "O", "O", "O", "O", "O", "In", "In", "In", "Al", "Al", "Al", "Al", "Al", "Al", "Al", "Al", "Al", "Ga", "Ga", "Ga", "Ga", "Ga", "Ga", "Ga", "Ga", "Ga", "Ga", "Ga", "Ga", "O", "O", "O", "O", "O", "O", "O", "O", "O", "O", "O", "O", "O", "O", "O", "O", "O", "O", "O", "O", "O", "O", "O", "O", "O", "O", "O", "O", "O", "O", "O", "O", "O", "O", "O", "O", "Al", "Al", "Al", "Al", "Al", "Al", "Al", "Al", "Al", "Al", "Al", "Al", "Ga", "Ga", "Ga", "Ga", "Ga", "Ga", "Ga", "Ga", "Ga", "Ga", "Ga", "Ga"], "cell": [[14.736743, 0.0, 0.0], [0.0, 3.039, 0.0], [6.010759, 0.0, 27.671046]], "positions": [[3.119373, 0.0, 1.079406], [6.577435, 0.0, 5.71566], [10.056436, 0.0, 10.396078], [10.764664, 1.5195, 0.975529], [14.205725, 1.5195, 5.623911], [2.921396, 1.5195, 10.345523], [13.040955, 0.0, 1.003911], [1.745935, 0.0, 5.661938], [5.22629, 0.0, 10.319284], [5.781375, 1.5195, 1.192194], [9.248647, 1.5195, 5.857729], [12.748618, 1.5195, 10.554927], [8.389034, 0.0, 1.240662], [11.841996, 0.0, 5.886286], [15.305273, -0.0, 10.539951], [0.802289, 1.5195, 1.244736], [4.260405, 1.5195, 5.90171], [7.736321, 1.5195, 10.585094], [10.178829, 0.0, 3.373917], [13.636038, 0.0, 8.033932], [16.867127, -0.0, 12.800031], [2.512447, 1.5195, 3.49524], [5.975914, 1.5195, 8.160515], [9.454652, 1.5195, 12.836995], [5.012752, 0.0, 3.762012], [8.464943, 0.0, 8.4287], [12.01594, 0.0, 13.053165], [12.638921, 1.5195, 3.710098], [16.088939, 1.5195, 8.382314], [4.693554, 1.5195, 13.037113], [14.912747, 0.0, 3.688426], [3.633997, 0.0, 8.352438], [7.039762, -0.0, 13.025818], [7.355114, 1.5195, 3.631375], [10.820644, 1.5195, 8.299933], [14.462081, 1.5195, 13.02782], [11.03052, -0.0, 27.67732], [8.498884, 0.0, 4.665513], [11.980792, 0.0, 9.362914], [18.4196, 1.5195, 27.690763], [1.111568, 1.5195, 4.663268], [4.58189, 1.5195, 9.367344], [13.271493, 0.0, 4.676204], [16.732507, 0.0, 9.336031], [5.371587, -0.0, 13.9783], [5.669482, 1.5195, 4.688987], [9.126371, 1.5195, 9.348605], [12.723473, 1.5195, 13.951506], [14.690657, 0.0, 1.83031], [3.406374, 0.0, 6.479907], [6.871813, -0.0, 11.146749], [7.488157, 1.5195, 1.779355], [10.955373, 1.5195, 6.443634], [14.461067, 1.5195, 11.158322], [3.381264, 0.0, 2.932775], [6.834217, 0.0, 7.573589], [10.331187, 0.0, 12.256684], [11.045456, 1.5195, 2.821343], [14.502534, 1.5195, 7.469033], [3.035143, 1.5195, 12.228056], [13.715384, -0.0, 14.954785], [17.173613, 0.0, 19.544831], [5.872808, -0.0, 24.087595], [6.334084, 1.5195, 14.974565], [9.805242, 1.5195, 19.544831], [13.2703, 1.5195, 24.04977], [8.696276, -0.0, 14.954658], [12.169836, 0.0, 19.522645], [15.605794, -0.0, 24.085972], [16.09663, 1.5195, 14.945371], [4.801464, 1.5195, 19.522645], [8.223233, 1.5195, 24.051351], [3.926782, -0.0, 15.168448], [7.381919, 0.0, 19.738656], [10.83831, 0.0, 24.314905], [11.288047, 1.5195, 15.177753], [14.750291, 1.5195, 19.738656], [18.189637, 1.5195, 24.279061], [5.573106, -0.0, 17.404934], [9.027314, 0.0, 21.960854], [12.724489, 0.0, 26.428213], [12.944687, 1.5195, 17.402756], [16.395685, 1.5195, 21.960854], [19.82458, 1.5195, 26.505028], [15.512462, -0.0, 17.617333], [18.97614, 0.0, 22.176866], [7.589561, -0.0, 26.785977], [8.146006, 1.5195, 17.625127], [11.607769, 1.5195, 22.176866], [15.189804, 1.5195, 26.751416], [10.514527, -0.0, 17.597408], [13.972363, 0.0, 22.154679], [17.480807, 0.0, 26.706636], [17.885807, 1.5195, 17.597837], [6.603991, 1.5195, 22.154679], [9.862581, 1.5195, 26.650435], [15.412783, 0.0, 14.013314], [4.11986, 0.0, 18.592284], [7.551451, -0.0, 23.12041], [8.013387, 1.5195, 14.0134], [11.488232, 1.5195, 18.592284], [14.935842, 1.5195, 23.108413], [8.83578, -0.0, 18.544649], [12.289373, 0.0, 23.107227], [15.834391, 0.0, 27.695951], [16.198059, 1.5195, 18.541166], [19.657744, 1.5195, 23.107227], [8.231198, 1.5195, 27.725991], [10.38227, -0.0, 15.712959], [13.848618, 0.0, 20.284087], [17.29659, -0.0, 24.841781], [17.767933, 1.5195, 15.720107], [6.480246, 1.5195, 20.284087], [9.892885, 1.5195, 24.790751], [13.83419, -0.0, 16.828529], [17.297358, 0.0, 21.415423], [5.970282, -0.0, 25.956136], [6.471281, 1.5195, 16.844277], [9.928987, 1.5195, 21.415423], [13.585852, 1.5195, 25.882586]]}}, "run_times": ["r²SCAN relaxation of a strained layer in the DFT code, 2 runs (20 atoms): 27 to 77 s each on 16 vCPUs (AMD EPYC).", "r²SCAN bands and permittivity of a strained layer in the DFT code, 2 runs (20 atoms): 119 to 299 s each on 16 vCPUs (AMD EPYC).", "r²SCAN, HSE06, dielectric-dependent hybrid and spin–orbit levels of a strained layer in the DFT code, 2 runs (20 atoms): 31 to 43 s each on 16 vCPUs (AMD EPYC).", "r²SCAN relaxation of the superlattice (120 atoms): 226 s on 16 vCPUs (Intel Xeon)."]}